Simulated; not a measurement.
{"formula": "MgCuGa5", "space_group": "P4/mmm", "property": "relaxed structure and formation energy", "method": {"name": "r²SCAN", "program": "dft", "known_error": "On alloys and other crystals with few anions or none in our tests, it missed measured formation enthalpies by 0.05 eV per atom and volumes by 1.5% on average. Its competing phases and elements may have used any of our builds. Put on one zero, their energies agreed within 0.13 meV per atom in nine of ten, but about one magnetic run in fifty ended in another state."}, "notes": ["The hull is built from a list of measured and predicted phases of these elements, in the same method. Most of those were relaxed by a learned potential and then loosely by DFT, which in a few left the potential's cell as it was.", "In our tests the cohesive energies of 22 transition metals missed by 0.4 eV per atom on average, and a compound carries its elements' errors in proportion.", "The states at the Fermi level are averaged over about 0.1 eV.", "A label such as Ga1 counts that element's sites, in the structure's order.", "The formation energy is relative to hcp Mg, fcc Cu and α-Ga.", "Our list of phases has no other structure of this formula, so none was compared."], "values": {"formation_energy_eV_per_atom": -0.025, "energy_above_hull_meV_per_atom": 86, "cohesive_energy_eV_per_atom": 2.85, "band_gap_eV": 0.0, "states_at_fermi_level_per_eV_per_atom": 0.32, "unenhanced_sommerfeld_coefficient_mJ_per_K2_per_mol_of_atoms": 0.76, "density_g_per_cm3": 6.07, "volume_Å3_per_atom": 17.05, "magnetic_order": "none", "dimensions_of_bonding": 3, "is_polar": false, "nearest_neighbours_Å": {"Cu–Ga": 2.53, "Ga–Ga": 2.77, "Mg–Ga": 2.88}, "neighbours": {"Mg": "12 Ga (8 at 2.88 and 4 at 2.99 Å)", "Cu": "8 Ga at 2.53 Å [cube]", "Ga1": "8 Ga at 2.88 Å and 4 Mg at 2.99 Å [cuboctahedron]", "Ga2": "2 Cu at 2.53 Å, 7 Ga (1 at 2.77, 2 at 2.88 and 4 at 2.99 Å) and 2 Mg at 2.88 Å"}, "shortest_distances_of_other_pairs_Å": {"Mg–Cu": 3.33}, "lowest_mixture_of_other_formulas": [{"formula": "Mg2Ga5", "space_group": "I4/mmm", "share_of_atoms": 0.5, "formation_energy_eV_per_atom": -0.137, "structure_is_from": "the Materials Project"}, {"formula": "CuGa2", "space_group": "Fm-3m", "share_of_atoms": 0.429, "formation_energy_eV_per_atom": -0.099, "structure_is_by_analogy": true}, {"formula": "Ga", "share_of_atoms": 0.071}], "energy_above_that_mixture_meV_per_atom": 86}, "structure": {"cell": {"a": 4.233, "c": 6.662}, "sites": [["Mg", "1a", 0, 0, 0], ["Cu", "1b", 0, 0, 0.5], ["Ga", "1c", 0.5, 0.5, 0], ["Ga", "4i", 0, 0.5, 0.2921]], "relaxed_in": "r²SCAN", "before_relaxation": {"source": "a calculated one from the Alexandria database", "space_group": "P4/mmm", "cell": {"a": 4.383, "c": 6.543}, "sites": [["Mg", "1a", 0, 0, 0], ["Cu", "1b", 0, 0, 0.5], ["Ga", "1c", 0.5, 0.5, 0], ["Ga", "4i", 0, 0.5, 0.287]]}}, "notes_on_the_results": {"notes": ["DFT reaches this structure both by itself and after a learned potential has taken the relaxation's first steps. No distortion of lower symmetry was looked for, except any that an order of spins or orbitals brings, so the crystal may be unstable against one.", "The CuGa₂ in the mixture lies 21 meV per atom below a measured form, which is in space group P4/mmm (COD 1524302).", "No moments survive from a start with parallel spins."]}, "run_times": {"relaxation_and_ground_state": ["The learned potential PET-MAD, first guess at the structure, which DFT may not use (7 atoms): 9 s on 4 vCPUs (AMD EPYC).", "r²SCAN single point, 5 runs (7 atoms): from 10 s (294 k-points, light settings) to 22 s (294 k-points, spin-polarised, light settings) on 4 vCPUs (Intel Xeon), summing to 73 s.", "r²SCAN relaxation, 2 runs (7 atoms): 17 s (108 k-points, 4 steps) and 27 s (384 k-points, 7 steps) on 4 vCPUs (Intel Xeon).", "r²SCAN relaxation (7 atoms, 720 k-points, 4 steps): 20 s on 16 vCPUs (Intel Xeon).", "r²SCAN single point with band energies (7 atoms, 384 k-points, bands at 186 k-points): 27 s on 4 vCPUs (Intel Xeon).", "Together these used 16 vCPU-minutes."]}}